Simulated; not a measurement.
{"formula": "Y2Mg7", "space_group": "R-3m", "property": "Bader charges", "method": {"name": "r²SCAN, with Bader's analysis of the density", "program": "our DFT code", "known_error": "In our tests on over 100 crystals, our DFT code's and VASP's mean charges of an element differed by 0.01 e in the median, and by about 0.3 e at most, in perchlorates, where our DFT code's match a calculation with all the electrons."}, "notes": ["Sites are numbered by element in the order of the structure's list, and are given only where an element's atoms differ by 0.05 e or more.", "A Bader charge is not an oxidation state: in a salt it's usually smaller, and in an alloy it also counts how the atoms share the space.", "Our own script averages the atoms' charges, and gives any maximum of the density on a bond between two like atoms of a non-metal or metalloid to those atoms.", "Electrons between the atoms, as in an electride, count as an atom's unless the density has a maximum there."], "caution": "Some of these results are doubtful; see the notes after them.", "values": {"mean_charges_e": {"Y": 1.25, "Mg": null}, "charges_of_unlike_sites_e": {"Y1": 1.18, "Y2": 1.32}, "mean_basin_volumes_Å3": {"Y": 23.9, "Mg": 20.4}, "electrons_outside_the_atoms_per_formula_unit": null}, "structure": {"cell": {"a": 6.01, "c": 43.753}, "sites": [["Y", "6c", 0, 0, 0.349], ["Y", "6c", 0, 0, 0.4439], ["Mg", "3a", 0, 0, 0], ["Mg", "6c", 0, 0, 0.1107], ["Mg", "6c", 0, 0, 0.2221], ["Mg", "9d", 0.5, 0, 0.5], ["Mg", "18h", 0.1644, 0.8356, 0.7217]], "relaxed_in": "r²SCAN", "starting_structure": "a calculated one from the Alexandria database"}, "ground_state": {"method": "r²SCAN", "program": "our DFT code", "energy_above_hull_meV_per_atom": 50, "magnetic_order": "antiferromagnetic", "kind_of_order_is_decided_in_this_method": false}, "notes_on_the_results": {"notes": ["The density has maxima away from the nuclei, whose 3.81 electrons per formula unit belong to no atom.", "Some are so faint that a small change of the density could remove them. Mg has +0.19 e with them and about −0.02 without, so its charge is not settled.", "The basins leave out 17% of the cell, where the density is under 0.001 electrons per bohr³ or belongs to no atom.", "The remaining notes are on the crystal's structure and ground state.", "The crystal lies 50 meV per atom above another structure of this formula, one built by analogy with a form of Y₂Ag₇, in space group Cmcm.", "The magnetic order is undecided, since the lowest states are too close to rank with confidence. Only some starts reach its moments, and DFT often gives such a metal moments that the real one lacks, so this one's may not be real."]}, "run_times": {"this_property": ["Our DFT code, r²SCAN single point with Bader charges, 2 runs (36 atoms, 121 k-points, spin-polarised): 3.1 to 3.3 min each on 16 vCPUs (AMD EPYC)."]}}